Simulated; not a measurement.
{"formula": "Cs2AcPu3O12", "space_group": "C2/m", "property": "relaxed structure and formation energy", "method": {"name": "r²SCAN+U (U = 1 eV on Pu)", "program": "dft", "known_error": "On 18 oxides and halides of Np and Pu in our tests, each left out of the fit of its elements' energies, it missed measured formation enthalpies by 0.04 eV per atom on average, but, partly against estimated enthalpies, it put some halides 0.05 to 0.27 too low."}, "notes": ["A learned potential took the relaxation's first steps, and DFT finished it. No distortion of lower symmetry was looked for, except any that an order of spins or orbitals brings, so the crystal may be unstable against one.", "The values with spin–orbit coupling rest on a further run, with no atom moved and the spins started along c. All the others leave it out.", "The hull is built from a list of measured and predicted phases of these elements, in the same method. Most of those were relaxed by a learned potential and then loosely by DFT, which in a few left the potential's cell as it was.", "The energies of the metals with a U, and of O₂, F₂ and Cl₂, each have a shift that is fitted to measured formation enthalpies.", "The density takes Pu's mass number as 244.", "A label such as Pu1 counts that element's sites, in the structure's order.", "The formation energy is relative to bcc Cs, fcc Ac, Pu's fitted energy and O₂'s fitted energy.", "The moments on plutonium are the spins alone, without the orbital moment, which opposes the spin and is usually as large or larger. The real moments on plutonium, and their order, may be quite different, or they may vanish.", "Actinium and plutonium have no stable isotopes, so this crystal is radioactive.", "The formation energy isn't corrected for spin–orbit coupling.", "In our tests on NpO₂ and PuO₂, the gap in r²SCAN+U was 0.9 to 1.4 eV too narrow (against the measured gaps in McCleskey et al., J. Appl. Phys. 113, 013515, 2013).", "With spin–orbit coupling a gap in r²SCAN+U is usually too narrow, so it needn't be nearer the real one than the gap without.", "r²SCAN+U can choose the wrong magnetic order, or give one to a crystal that really has none.", "With a U, an order of the f orbitals can distort a crystal far more than it really does."], "caution": "Some of these results are doubtful; see the notes after them.", "structure": {"cell": {"a": 12.813, "b": 8.032, "c": 7.111, "beta": 119.08}, "sites": [["Cs", "4i", 0.3923, 0, 0.6329], ["Ac", "2a", 0, 0, 0], ["Pu", "2c", 0, 0, 0.5], ["Pu", "4e", 0.25, 0.25, 0], ["O", "4i", 0.1355, 0, 0.4827], ["O", "4i", 0.3104, 0, 0.0138], ["O", "8j", 0.0627, 0.1754, 0.7547], ["O", "8j", 0.1957, 0.1894, 0.1885]], "relaxed_in": "r²SCAN+U (U = 1 eV on Pu)", "before_relaxation": {"source": "a calculated one from the Alexandria database", "space_group": "R-3m", "cell": {"a": 8.232, "c": 17.176}, "sites": [["Cs", "6c", 0, 0, 0.39], ["Ac", "3a", 0, 0, 0], ["Pu", "9d", 0.5, 0, 0.5], ["O", "18h", 0.1179, 0.8821, 0.1503], ["O", "18h", 0.1586, 0.8414, 0.7232]]}}, "values": {"formation_energy_eV_per_atom": -2.707, "energy_above_hull_meV_per_atom": 9, "band_gap_eV": 1.2, "gap_is_direct": false, "least_direct_gap_eV": 1.22, "density_g_per_cm3": 7.36, "volume_Å3_per_atom": 17.77, "magnetic_order": "ferromagnetic", "kind_of_order_is_decided_in_this_method": false, "net_moment_μB_per_formula_unit": 5.0, "band_gap_with_spin_orbit_eV": 0.97, "dimensions_of_bonding": 3, "is_polar": false, "nearest_neighbours_Å": {"Pu–O": 1.8, "Ac–O": 2.65, "Cs–O": 2.92}, "neighbours": {"Cs": "9 O at 2.92 to 3.39 Å [5 more O at 4.00 to 4.08 Å]", "Ac": "10 O (4 at 2.65, 4 at 2.67 and 2 at 3.00 Å)", "Pu1": "6 O (2 at 1.80 and 4 at 2.12 Å, the nearest two 180° apart) [PuO₆ octahedron, uneven bonds, angles 83 to 97°]", "Pu2": "6 O (2 at 1.85, 2 at 2.14 and 2 at 2.26 Å, the nearest two 180° apart) [PuO₆ octahedron, uneven bonds, angles 82 to 98°]", "O1": "1 Pu at 1.80 Å, 1 Cs at 2.92 Å and 1 Ac at 3.00 Å", "O2": "2 Pu at 2.14 Å (140° apart) and 2 Cs at 3.35 and 3.39 Å", "O3": "2 Pu at 2.12 and 2.26 Å (131° apart), 1 Ac at 2.65 Å and 1 Cs at 3.24 Å", "O4": "1 Pu at 1.85 Å, 1 Ac at 2.67 Å and 2 Cs at 3.24 and 3.30 Å"}, "shortest_distances_of_other_pairs_Å": {"Ac–Pu": 3.56, "Pu–Pu": 3.98}, "lowest_mixture_of_other_formulas": [{"formula": "CsPuO4", "space_group": "P2_1/c", "share_of_atoms": 0.667, "formation_energy_eV_per_atom": -2.352, "structure_is_by_analogy": true}, {"formula": "AcPuO4", "space_group": "C2/c", "share_of_atoms": 0.333, "formation_energy_eV_per_atom": -3.441, "structure_is_from": "our own calculations"}], "energy_above_that_mixture_meV_per_atom": 9}, "notes_on_the_results": {"notes": ["Another state ties with parallel spins, which are shown by convention.", "The crystal's relaxation moved far from the starting structure.", "The crystal's relaxation began in space group R-3m with 18 atoms in the primitive cell, and didn't keep that symmetry.", "Through its 10 O, Ac shares faces with 2 Pu, and edges with 4 Pu. Through its 6 O, Pu1 shares faces with 2 Ac, and corners with 4 Pu (Pu–O–Pu 131°). Through its 6 O, Pu2 shares edges with 2 Ac, and corners with 4 Pu (Pu–O–Pu 131 to 140°). That count leaves out Cs.", "No other structure of this formula was found to lie lower.", "The magnetic order is undecided, since the lowest states are too close to rank with confidence.", "Occupations of the f shells' natural orbitals, out of 1 for each spin, with U = 1 eV on Pu: Pu2, majority 0.99, 0.97, 0.62, 0.37, 0.28, 0.21, 0.17 and minority 0.48, 0.24, 0.20, 0.14, 0.13, 0.07, 0.00; Pu1, majority 0.99, 0.65, 0.45, 0.44, 0.27, 0.24, 0.15 and minority 0.59, 0.29, 0.28, 0.22, 0.18, 0.14, 0.01. These 5f orbitals are found without spin–orbit coupling, which would mix them, so the real states are combinations of them.", "The electrons with a U may settle in several states, and this is the lowest that a search found in this cell. The orbitals with a U have less symmetry than the starting structure, and the atoms were free to follow.", "The band gap is indirect, from Γ to the zone-boundary point k = (1, 0, −0.5). Both edges of the gap belong to the majority spin. The least direct gap within one spin lies at Γ. Here k is in the reciprocal axes of the conventional cell."]}, "run_times": {"relaxation_and_ground_state": ["The learned potential PET-OMat, first guess at the structure, which DFT may not use (18 atoms): 8 s on 4 vCPUs (AMD EPYC).", "r²SCAN+U single point, 11 runs (18 atoms): from 44 s (24 k-points, spin-polarised, light settings) to 3.9 min (30 k-points, spin-polarised) on 4 vCPUs (Intel Xeon), summing to 19 min.", "r²SCAN+U single point, 11 runs (spin-polarised): from 15 s (36 atoms, 15 k-points, light settings) to 1.7 min (36 atoms, 72 k-points) on 16 vCPUs, summing to 8.9 min.", "r²SCAN+U search for the lowest filling of the orbitals, 3 runs (18 atoms, spin-polarised, light settings): from 42 s (2×2×2 k-mesh) to 6.5 min (9 k-points) on 4 vCPUs (Intel Xeon), summing to 12 min.", "r²SCAN+U relaxation, 4 runs (18 atoms, spin-polarised): from 69 s (60 k-points, 2 steps) to 20 min (4×4×4 k-mesh, 23 steps) on 16 vCPUs (Intel Xeon), summing to 31 min.", "r²SCAN+U single point with band energies, 4 runs (18 atoms, spin-polarised): from 28 s (24 k-points, bands at 14 k-points) to 99 s (144 k-points, bands at 75 k-points) on 16 vCPUs (Intel Xeon), summing to 4.8 min.", "r²SCAN+U+SOC single point with band energies, 2 runs (18 atoms, 24 k-points): 6.9 min (bands at 14 k-points) and 25 min (with a search for the band edges over many further k-points) on 16 vCPUs (Intel Xeon).", "Together these used 22 vCPU-hours."]}}